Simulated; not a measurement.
{"formula": "BaAg2O2", "space_group": "I4_1/amd", "property": "point defect", "of": {"defect": "O vacancy"}, "method": {"name": "DD-RSH-CAM supercell at one k-point, with the atoms held where r²SCAN left them after a search in PBEsol, and corrected for its size", "program": "VASP 6.6.1, with our DFT code for the band gap and the permittivities, and pydefect 0.10.1 for the correction", "known_error": "Seven anion vacancies' levels were 0.2 eV from measured ones on average."}, "notes": ["Charges from +2 to −4 were calculated, in a supercell of 50 atoms whose images lie 10.7 Å apart. There, at one mean-value k-point, away from Γ, VASP relaxed 19 defect structures with PBEsol, and then, with r²SCAN, the best at each charge that the defect held. A relaxation stops, often at its first step in the second functional, once it is predicted to gain under 4 meV more in the first or 8 meV in the second, and that gain is counted. One that runs out of steps may have up to 50 meV left. The size correction (after Kumagai and Oba) uses a static permittivity of 10.4 to 19.9 by axis.", "A charge more negative than −2 would be unusual for this defect, and isn't counted.", "In our tests on nine oxides of Zn, Cd or main-group metals, DD-RSH-CAM's gap was always wider than the measured one, by 0.7 eV on average. So this gap may be too wide, and levels may lie nearer one edge or both than is given.", "The remaining notes are on the crystal's structure and ground state.", "r²SCAN puts Cu's and Ag's filled d levels too high, so such a compound's gap is typically 0.8 to 1.5 eV too narrow, and can close."], "caution": "Some of these results are doubtful; see the notes after them.", "values": {"host_band_gap_eV": 3.76, "stable_charges": null, "transition_levels": [{"charges": "+2/+1", "above_valence_band_eV": 0.77, "below_conduction_band_eV": 2.99}, {"charges": "+1/0", "above_valence_band_eV": 1.64, "below_conduction_band_eV": 2.12}]}, "structure": {"origin_choice": 2, "cell": {"a": 5.856, "c": 10.813}, "sites": [["Ag", "8c", 0, 0, 0], ["Ba", "4b", 0, 0.25, 0.375], ["O", "8e", 0, 0.25, 0.1363]], "relaxed_in": "r²SCAN", "starting_structure": "a calculated one from the Materials Project"}, "ground_state": {"method": "r²SCAN", "program": "our DFT code", "energy_above_hull_meV_per_atom": 17, "magnetic_order": "none"}, "notes_on_the_results": {"notes": ["VASP then ran DD-RSH-CAM on seven of the defect's structures and on the perfect cell, with the atoms held. Those are the states that were stable in r²SCAN or might become so, and the hybrid hasn't tested any other charge. The valence-band top is the perfect cell's highest level, moved by r²SCAN's step from its k-point to the true top, and the gap of 3.8 eV is DD-RSH-CAM's by our DFT code. DD-RSH-CAM's share of exact exchange falls from 100% at short range to 18% at long range, which is the inverse of the crystal's electronic permittivity, and is half way between at 0.4 Å.", "As the Fermi level rises through the gap, the defect's charge seems to go from +2 to +1, then 0, then −4. (+2/+1) lies 0.77 eV above the valence-band top and 2.99 eV below the conduction-band bottom. (+1/0) lies 1.64 eV above the valence-band top and 2.12 eV below the conduction-band bottom. (0/−4) isn't settled, and came out 3.53 eV above the valence-band top and 0.23 eV below the conduction-band bottom. It takes more than one electron at once (negative U), and there the charge −1 lies 0.12 eV higher, −2 lies 0.04 eV higher and −3 lies 0.13 eV higher.", "Counting from the valence-band top, the study from r²SCAN's energies, in HSE06's gap of 3.1 eV, has (+2/+1) at 0.58 eV; (+1/0) at 1.15 eV; (0/−2) at 2.97 eV. That puts (+2/+1) 2.48 eV, (+1/0) 1.90 eV and (0/−2) 0.09 eV below HSE06's conduction-band bottom.", "At a charge of +2, its 2 nearest Ag (at first 2.08 Å away) move about 0.2 Å outwards. At a charge of +1, with one unpaired electron and 47% of the atoms' spin on two Ag and one O, its 2 nearest Ag (at first 2.08 Å away) move about 0.3 Å inwards. At a charge of 0, its 2 nearest Ag (at first 2.08 Å away) move about 0.35 Å inwards. At a charge of −4, its 2 nearest Ag (at first 2.08 Å away) move about 0.2 Å inwards.", "That near the conduction-band bottom, and at so high a charge, (0/−4) may not lie in the gap at all, given the error of the correction for the cell's size. At a charge of −4 the defect has more electrons than its kind usually holds. The extra electrons may be trapped on the host's atoms beside it, and no run shows whether they would be lower if trapped far away."]}, "run_times": {"this_property": ["Our DFT code, r²SCAN DFPT permittivity and Born charges with their ground state (10 atoms, 75 k-points, further k-points of its own for the field's response): 62 s on 4 vCPUs (Intel Xeon Platinum 8488C).", "Our DFT code, RPA@r²SCAN dielectric matrix at one q-point with its ground state (10 atoms, 4 k-points, 773 empty bands, 150 eV screening cutoff): 10 s on 16 vCPUs (AMD EPYC).", "Our DFT code, DD-RSH-CAM single point (10 atoms, 75 k-points): 26 s on 16 vCPUs (AMD EPYC).", "Our DFT code, r²SCAN single point (10 atoms, 75 k-points): 5 s on 4 vCPUs (Intel Xeon Platinum 8488C).", "Our DFT code, HSE06 single point (10 atoms, 75 k-points): 20 s on 16 vCPUs (AMD EPYC).", "Our DFT code, r²SCAN single point with band energies (10 atoms, 5×5×5 k-mesh, bands at 4 k-points): 8 s on 4 vCPUs (AMD EPYC).", "Our DFT code, r²SCAN DFPT Γ-point phonons, permittivity and Born charges with their ground state (10 atoms, 75 k-points, further k-points of its own for the field's response): 18 s on 16 vCPUs (AMD EPYC).", "pydefect, finite-size charge corrections, 28 runs: 2 to 3 s each on 4 vCPUs, summing to 75 s.", "Its runs, timed or not, include those on the perfect crystal, and the semilocal search for the defect's structures."]}}